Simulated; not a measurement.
{"material": "amorphous Ge₈₁Al₁₂Ti₇ oxide", "family": "optical oxide films and glasses", "design": {"base": "Ge", "second": "Al", "second_percent": 12, "third": "Ti", "third_percent": 7, "fourth": null, "fourth_percent": 0}, "nominal_atomic_percent": {"Al": 4.08, "Ge": 27.55, "O": 65.99, "Ti": 2.38}, "method": "One cell of this glass, which learned potentials quenched from the melt and DFT then relaxed. One cell's values scatter about the glass's. Springs kept the hot anions from pairing. So fast a quench leaves more disorder than a real glass has, and the composition may really crystallise or unmix. VASP then calculated the cells in r²SCAN+rVV10 at one k-point, without spin. A cell counts as relaxed if no force is over 0.15 eV/Å. A learned potential proposes how the ions follow a strain or a field, and directions in which it slides are pinned. That can leave one cell's modulus a fifth too high. The moduli are Voigt's averages, an upper bound. Neighbours are counted within 1.32 times the cation's usual distance to its three nearest anions, and their means are over the cations. The mean bond length averages each kind of bond's median. The formation energy is from the elements' crystals and molecules, whose runs had their own cutoff and k-meshes, with no correction. The electrons' responses are plain r²SCAN's. The spectrum is of independent electrons on a finer mesh, with the empty bands raised by HSE06's shift. Tauc's line is fitted where α is 30,000 to 200,000 per cm, and no gap is given where it ends well below the cells' lowest transitions. The index is at 633 nm, from ε∞ in a finite field, with that spectrum's dispersion.", "check_against_measurements": {"summary": "Against measurements on dense films and bulk glasses of oxides and oxynitrides, this method's mean error, and its root-mean-square error in a change, were: density 1% low and 5% (45 cases); Young's modulus 18% low and 21% (29 cases); index 1% high and 3% (34 cases); dielectric constant κ 3% low and 37% (76 cases); Tauc gap 13% low and 23% (31 cases, and 1 with no value). Over amorphous materials of all sorts, they were 1% high and 2% for 50 bond lengths, and 1% high and 13% for 53 coordination numbers. No formation energy or thermal conductivity was compared.", "properties": {"density": {"bar": "met", "least_change_taken_as_resolved": "12%"}, "Young's modulus": {"bar": "missed, with an error in a change of 21% (23% among films), against a bar of 11% and 64% for predicting no change", "least_change_taken_as_resolved": "26%"}, "refractive index": {"bar": "missed, with an error in a change of 4.1% among films, against a bar of 3.5% and 19% for predicting no change", "least_change_taken_as_resolved": "7%"}, "dielectric constant κ": {"bar": "missed, with an error in a change of 37% (45% among films), against a bar of 15% and 90% for predicting no change", "least_change_taken_as_resolved": "57%"}, "Tauc gap": {"bar": "missed, with an error in a change of 23%, against a bar of 9% and 39% for predicting no change", "least_change_taken_as_resolved": "26%"}, "mean bond length": {"bar": "missed, with an error in a change of 2.7% among films, against a bar of 2% and 22% for predicting no change", "least_change_taken_as_resolved": "4%"}, "mean coordination number": {"bar": "missed, with an error in a change of 13% (15% among films), against a bar of 10% and 69% for predicting no change", "least_change_taken_as_resolved": "17%"}}}, "atoms_in_the_cell": {"Al": 4, "Ge": 28, "O": 66, "Ti": 2}, "density_g_per_cm3": 3.306, "youngs_modulus_gpa": 40.109, "mean_coordination": 4.059, "mean_bond_length_angstrom": 1.753, "formation_energy_ev_per_atom": -1.936, "static_dielectric_constant": 5.525, "refractive_index": 1.615, "tauc_gap_ev": 4.854, "bulk_modulus_gpa": 22.447, "shear_modulus_gpa": 16.682, "electronic_dielectric_constant": 2.551, "hse06_gap_between_levels_at_gamma_ev": 4.537, "failures": [], "structure_from_the_learned_potential": {"cubic_cell_side_angstrom": 11.889, "positions_angstrom": {"Al": [[2.247, 1.802, 10.336], [7.858, 8.619, 10.197], [11.232, 2.721, 3.832], [7.336, 2.169, 1.098]], "Ge": [[5.119, 9.597, 5.733], [10.734, 8.92, 9.14], [7.384, 2.527, 10.013], [4.635, 1.474, 8.667], [2.679, 9.316, 7.375], [7.143, 8.035, 7.398], [10.396, 1.678, 0.968], [10.534, 1.076, 6.425], [0.259, 11.228, 10.9], [2.311, 1.716, 3.961], [1.559, 5.537, 0.647], [8.185, 5.291, 6.008], [9.896, 7.452, 4.452], [11.605, 3.668, 10.689], [10.785, 5.354, 2.272], [1.139, 11.328, 5.496], [4.08, 1.268, 1.289], [5.066, 1.061, 5.584], [4.248, 9.977, 1.092], [6.711, 3.261, 3.838], [0.734, 8.249, 5.328], [9.701, 9.827, 6.411], [9.37, 7.481, 1.118], [9.637, 3.581, 8.174], [3.243, 8.141, 3.426], [3.246, 10.741, 9.931], [0.257, 8.36, 11.685], [6.728, 8.029, 1.303]], "O": [[0.182, 8.138, 9.95], [1.59, 0.082, 3.952], [10.376, 4.221, 3.451], [1.765, 7.992, 6.713], [6.607, 8.254, 9.041], [10.526, 8.616, 0.463], [9.39, 8.028, 9.647], [7.844, 2.921, 2.583], [3.202, 5.168, 1.03], [3.783, 11.476, 1.779], [8.75, 0.958, 0.714], [4.013, 9.97, 11.252], [10.252, 1.966, 7.908], [5.466, 1.691, 7.164], [0.3, 0.501, 6.582], [9.604, 4.588, 6.755], [0.148, 9.907, 5.153], [7.825, 7.737, 11.784], [10.66, 4.327, 9.391], [7.972, 3.538, 8.729], [9.505, 11.537, 6.375], [0.93, 9.983, 0.011], [11.31, 7.122, 5.446], [7.546, 3.177, 11.584], [3.922, 6.545, 3.577], [1.322, 7.275, 0.566], [7.46, 6.318, 7.227], [6.456, 8.487, 5.821], [10.979, 0.341, 11.751], [2.5, 10.79, 6.456], [8.439, 9.242, 7.453], [4.097, 9.341, 4.341], [10.763, 10.649, 9.905], [9.809, 5.796, 0.84], [8.175, 8.026, 2.321], [7.144, 4.082, 5.325], [0.575, 5.006, 1.975], [3.403, 1.536, 5.343], [5.55, 11.263, 5.66], [9.462, 9.101, 4.821], [1.045, 2.836, 4.24], [5.735, 6.638, 1.436], [3.096, 2.198, 8.895], [2.359, 9.517, 9.069], [8.087, 10.292, 10.791], [8.627, 6.316, 4.664], [3.234, 2.153, 2.545], [5.779, 1.446, 1.19], [0.591, 2.236, 10.341], [5.419, 4.187, 3.042], [0.931, 4.882, 11.052], [10.568, 3.227, 0.175], [5.958, 9.576, 1.299], [10.232, 2.05, 5.074], [11.069, 9.284, 7.472], [3.255, 1.637, 11.708], [1.567, 7.958, 3.825], [1.778, 11.858, 10.217], [11.143, 1.601, 2.459], [4.382, 11.615, 8.979], [5.72, 2.09, 9.87], [8.386, 1.017, 9.895], [3.339, 8.66, 1.764], [4.374, 9.028, 7.224], [10.535, 7.115, 2.815], [6.095, 1.708, 4.354]], "Ti": [[4.555, 5.519, 2.244], [9.091, 11.699, 10.931]]}}, "structure_relaxed_by_dft": {"cubic_cell_side_angstrom": 11.826, "positions_angstrom": {"Al": [[2.227, 1.814, 10.257], [7.8, 8.579, 10.154], [11.153, 2.733, 3.859], [7.315, 2.163, 1.084]], "Ge": [[5.081, 9.511, 5.678], [10.675, 8.87, 9.089], [7.364, 2.516, 9.948], [4.63, 1.462, 8.603], [2.639, 9.214, 7.331], [7.098, 7.992, 7.367], [10.349, 1.649, 1.021], [10.479, 1.088, 6.418], [0.283, 11.182, 10.854], [2.291, 1.738, 3.97], [1.586, 5.473, 0.635], [8.152, 5.256, 5.975], [9.76, 7.43, 4.364], [11.531, 3.634, 10.648], [10.744, 5.31, 2.228], [1.124, 11.261, 5.448], [4.039, 1.322, 1.287], [5.057, 1.038, 5.542], [4.222, 9.961, 1.109], [6.715, 3.22, 3.827], [0.658, 8.19, 5.292], [9.65, 9.782, 6.355], [9.345, 7.454, 1.093], [9.594, 3.586, 8.126], [3.17, 8.078, 3.378], [3.253, 10.67, 9.864], [0.282, 8.312, 11.62], [6.706, 8.025, 1.346]], "O": [[0.194, 8.069, 9.885], [1.591, 0.09, 3.909], [10.305, 4.224, 3.444], [1.705, 7.903, 6.664], [6.544, 8.216, 9.005], [10.484, 8.612, 0.439], [9.327, 7.979, 9.601], [7.851, 2.906, 2.564], [3.237, 5.109, 0.986], [3.73, 11.464, 1.777], [8.704, 0.946, 0.727], [4.061, 9.942, 11.191], [10.247, 1.979, 7.91], [5.49, 1.677, 7.113], [0.313, 0.516, 6.543], [9.61, 4.607, 6.711], [0.086, 9.865, 5.114], [7.782, 7.716, 11.749], [10.54, 4.328, 9.405], [7.907, 3.506, 8.621], [9.444, 11.495, 6.36], [0.986, 9.926, 0.003], [11.148, 7.085, 5.409], [7.541, 3.183, 11.515], [3.818, 6.466, 3.547], [1.325, 7.209, 0.577], [7.44, 6.275, 7.208], [6.431, 8.413, 5.768], [10.936, 0.31, 11.753], [2.483, 10.689, 6.397], [8.385, 9.208, 7.41], [4.079, 9.263, 4.266], [10.717, 10.603, 9.86], [9.795, 5.767, 0.776], [8.171, 7.997, 2.341], [7.126, 4.0, 5.345], [0.602, 4.942, 1.97], [3.393, 1.535, 5.341], [5.523, 11.175, 5.604], [9.349, 9.083, 4.757], [1.022, 2.848, 4.285], [5.696, 6.645, 1.471], [3.097, 2.205, 8.828], [2.339, 9.441, 9.031], [8.03, 10.246, 10.749], [8.506, 6.269, 4.588], [3.21, 2.21, 2.558], [5.742, 1.48, 1.17], [0.551, 2.187, 10.263], [5.43, 4.168, 3.053], [0.966, 4.814, 10.972], [10.558, 3.208, 0.251], [5.935, 9.575, 1.365], [10.129, 2.079, 5.087], [11.02, 9.24, 7.42], [3.194, 1.711, 11.662], [1.49, 7.931, 3.776], [1.805, 11.805, 10.158], [11.093, 1.57, 2.52], [4.367, 11.532, 8.871], [5.715, 2.01, 9.843], [8.407, 1.032, 9.844], [3.292, 8.624, 1.722], [4.334, 8.913, 7.16], [10.49, 7.083, 2.76], [6.073, 1.659, 4.286]], "Ti": [[4.543, 5.474, 2.24], [9.063, 11.63, 10.892]]}}, "run_times": ["melt and quench on the learned potential PET-MAD-S 1.6 (with VASP's single points, to correct its pressure), 6 runs (97 to 100 atoms): 3,890 to 18,913 s each on 4 vCPUs (AMD EPYC, Intel Xeon).", "r²SCAN+rVV10 relaxation in VASP, 6 runs (97 to 100 atoms): 973 to 2,611 s each on 16 vCPUs (AMD EPYC, Intel Xeon).", "r²SCAN response to a field in VASP, 4 runs (100 atoms): 1,407 to 3,068 s each on 16 vCPUs (AMD EPYC, Intel Xeon).", "r²SCAN response to a field in VASP (again, by damped steps, as the Born charges had missed their sum rule), 2 runs (100 atoms): 3,351 to 4,932 s each on 16 vCPUs (AMD EPYC).", "r²SCAN+rVV10 force constants in VASP, 4 runs (100 atoms): 1,453 to 2,046 s each on 16 vCPUs (AMD EPYC, Intel Xeon).", "r²SCAN+rVV10 elastic constants in VASP, 6 runs (97 to 100 atoms): 1,762 to 3,592 s each on 16 vCPUs (AMD EPYC, Intel Xeon).", "HSE06 levels in VASP, 4 runs (100 atoms): 287 to 363 s each on 16 vCPUs (AMD EPYC, Intel Xeon).", "r²SCAN optical spectrum in VASP, 4 runs (100 atoms): 975 to 1,537 s each on 16 vCPUs (AMD EPYC)."]}